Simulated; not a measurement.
{"formula": "Y2PtAuGa4", "space_group": "Amm2", "property": "Mössbauer parameters", "of": {"nucleus": "197Au"}, "method": {"name": "r²SCAN", "program": "dft", "known_error": "Those of linear gold(I) were 11 to 38% too small, and those of square-planar gold(III) up to 1.9 mm/s off, most of all where the measured one is near zero."}, "notes": ["Spin–orbit coupling is left out, which can move the gradients at and beside Pt and Au. In our tests it moved some heavy elements' by next to nothing, and Bi's in Bi₂Se₃ by over half.", "The line was fitted to shifts from −1.47 to +2.45 mm/s, so one outside that range may be further off."], "values": {"sites": {"Au": {"isomer_shift_mm_per_s": null, "quadrupole_splitting_mm_per_s": 0.97, "Vzz_1e21_V_per_m2": 8.93, "asymmetry": 0.42, "Vzz_axis": "along a"}}}, "structure": {"cell": {"a": 6.606, "b": 4.422, "c": 10.179}, "sites": [["Y", "2a", 0, 0, 0], ["Y", "2b", 0.5, 0, 0.1761], ["Pt", "2a", 0, 0, 0.2894], ["Au", "2b", 0.5, 0, 0.8848], ["Ga", "4c", 0.1941, 0, 0.7125], ["Ga", "4c", 0.2984, 0, 0.4615]], "relaxed_in": "r²SCAN", "starting_structure": "a calculated one from the Open Quantum Materials Database"}, "ground_state": {"method": "r²SCAN", "program": "dft", "energy_above_hull_meV_per_atom": 0, "magnetic_order": "none"}, "notes_on_the_results": {"notes": ["The parameters are for atoms at rest. Velocities are for the γ ray of 77.3 keV. The splitting has the sign of eQVzz, for the ground level's tabulated quadrupole moment Q of +547 mb (Stone, IAEA, INDC(NDS)-0833, 2021).", "At Au the isomer shift comes out as +3.94 mm/s.", "By Löwdin's projections in the DFT code, Au's d orbitals hold 9.49 electrons, and dxy + dx²−y² − (dxz + dyz)/2 − dz² is +0.01, with z along the axis of Vzz. These counts move charge from anions to cations, so they compare only between sites with like neighbours, and to about 0.03 electron. A positive imbalance makes Vzz more positive, but uneven p orbitals, which aren't counted, often outweigh it.", "The isomer shift is against a source in Pt, from the density at the nucleus by a straight line that is fitted to the measured shifts of 12 sites. It misses those by nearly a fifth of their range, so the shift isn't given as a value."]}, "run_times": {"this_property": ["r²SCAN single point with electric field gradients (8 atoms, 2,560 k-points): 3.1 min on 4 vCPUs (Intel Xeon).", "r²SCAN single point with electric field gradients on a coarser k-mesh as a check (8 atoms, 1,350 k-points): 2.1 min on 4 vCPUs (Intel Xeon).", "r²SCAN single point (8 atoms, 600 k-points): 48 s on 4 vCPUs (AMD EPYC).", "Together these used 24 vCPU-minutes."]}}